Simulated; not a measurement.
{"formula": "Ba3NbAsO8", "space_group": "R-3m", "property": "random alloy", "of": {"alloy": "Ba3(Nb1-xAsx)2O8", "x": 0.5}, "method": {"name": "r²SCAN on a special quasirandom cell of 130 atoms, at 0 K and without the entropy of mixing; the gap is HSE06's without spin–orbit coupling, self-consistent on one k-point, plus what a dense mesh adds in the end members, and with degenerate band edges averaged", "program": "The DFT code, and icet 4.0 for the arrangement"}, "notes": ["In our tests two codes' mixing energies differed by up to 1.3 meV per atom, which here would be 0.03 eV in the interaction parameter.", "The distances are means over each shared site's 4 nearest atoms.", "The formation energy is relative to bcc Ba, bcc Nb, black As (not its usual form) and O₂ molecules.", "Coordinates of k are in the reciprocal axes of the conventional cell."], "structure": {"cell": {"a": 5.919, "c": 21.329}, "sites": [["Ba", "3a", 0, 0, 0], ["Ba", "6c", 0, 0, 0.2029], [{"Nb": 0.5, "As": 0.5}, "6c", 0, 0, 0.4063], ["O", "6c", 0, 0, 0.3238], ["O", "18h", 0.1629, 0.8371, 0.5657]], "relaxed_in": "r²SCAN", "starting_structure": "one between the relaxed Ba3Nb2O8 and Ba3(AsO4)2, both begun in the structure of Ba3Nb2O8, which is a measured one from the Crystallography Open Database"}, "values": {"band_gap_eV": 6.29, "band_gap_with_spin_orbit_eV": 6.28, "gap_type": null, "bowing_at_this_x_eV": null, "end_members_gaps_in_this_structure_eV": {"Ba3Nb2O8": 6.14, "Ba3(AsO4)2": 6.28}, "mixing_energy_meV_per_atom": 2.4, "interaction_parameter_eV_per_shared_site": 0.062, "formation_energy_eV_per_atom": -2.84, "density_g_per_cm3": 5.45, "volume_Å3_per_atom": 16.59, "volume_above_vegards_law_percent": -0.1, "mean_nearest_neighbour_distances_Å": {"Nb–O": 1.85, "As–O": 1.7}}, "ground_state": {"method": "r²SCAN", "program": "dft", "energy_above_hull_meV_per_atom": 14}, "notes_on_the_results": {"notes": ["The valence top has only 50% of its weight at zone-boundary point k = (0, 0, 1.5), unlike an end member's, so the gap counts as neither direct nor indirect. It may be narrower in a larger cell.", "The bowing has no value, since a band edge is unlike the end members'. Taken as they stand, the gaps would give −0.23 eV.", "By a learned potential, Ba3Nb2O8 would distort in this structure and gain 2 meV per atom. Its energy and volume leave that out, while the alloy's cell was free to distort, so the mixing energy may be too low, and the departure from Vegard's law may be the distortion's.", "Among measured and predicted phases the hull is of Ba3(AsO4)2 (R-3m), Ba5Nb4O15 (P-3m1) and Ba4Nb2O9 (P6_3/m), and lies 12 meV per atom below the end members in this structure, from which the mixing energy is taken.", "The structure is the supercell's average, in Ba3Nb2O8's symmetry, and the atoms lie up to 0.22 Å from its sites. A learned potential took the relaxation's first steps, and DFT finished it."], "on_the_method": {"known_error": "In our tests on 35 oxides of early transition metals to which it gave over 4 eV, HSE06's gap was always wider than the measured one, mostly an edge of absorption, by 1.0 eV on average."}}, "run_times": {"this_property": ["r²SCAN single point, 2 runs (13 atoms): 8 s (196 k-points) and 9 s (50 k-points, spin-polarised) on 4 vCPUs (Intel Xeon 6975P-C).", "r²SCAN relaxation (13 atoms, 50 k-points, 4 steps): 6 s on 4 vCPUs (AMD EPYC 9R45).", "r²SCAN single point with band energies, 2 runs (13 atoms, 50 k-points): 9 s (bands at 16 k-points) and 11 s (bands at 49 k-points) on 4 vCPUs (Intel Xeon 6975P-C).", "The learned potential PET-MAD, first guess at the structure, which DFT may not use (13 atoms): 47 s on 4 vCPUs (Intel Xeon).", "r²SCAN single point, 5 runs (13 atoms): from 12 s (196 k-points) to 14 s (80 k-points) on 4 vCPUs (AMD EPYC), summing to 65 s.", "r²SCAN relaxation, 2 runs (13 atoms): 13 s (36 k-points, 7 steps) and 14 s (4×4×4 k-mesh, 5 steps) on 4 vCPUs (AMD EPYC).", "r²SCAN relaxation (130 atoms, 2×2×2 k-mesh, 6 steps): 1.9 min on 16 vCPUs (AMD EPYC).", "r²SCAN single point with band energies, 5 runs (13 atoms): from 7 s (10 k-points, bands at 4 k-points) to 15 s (4×4×4 k-mesh, bands at 48 k-points) on 4 vCPUs (AMD EPYC), summing to 47 s.", "r²SCAN single point with band energies (130 atoms, 1 k-point, bands at 8 k-points): 49 s on 16 vCPUs (AMD EPYC).", "The learned potential PET-MAD, relaxations of the shaken end members, with the choice of their supercell (130 atoms): 2.2 min on 4 vCPUs (Intel Xeon).", "HSE06 single point with band energies, 4 runs (13 atoms, bands at 4 k-points): from 14 s (25 k-points) to 31 s (10 k-points) on 16 vCPUs (AMD EPYC), summing to 89 s.", "icet and the learned potential PET-MAD, search for a special quasirandom structure, and its relaxation to start DFT from (130 atoms): 2.0 min on 4 vCPUs (AMD EPYC).", "r²SCAN+SOC single point with band energies, 2 runs (13 atoms, 10 k-points, bands at 4 k-points): 15 to 16 s each on 4 vCPUs (AMD EPYC).", "HSE06 single point with unfolded bands (130 atoms, 1 k-point, bands at 4 k-points): 40 min on 32 vCPUs (AMD EPYC).", "Together these used 23 vCPU-hours.", "Its runs, timed or not, include those on its pure end members."]}}